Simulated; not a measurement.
{"formula": "Cu2Fe2Ge4O13", "space_group": "P2_1/m", "property": "electronic permittivity and Born charges", "method": {"name": "HSE06 perturbation theory, with the ions held, on the structure from r²SCAN+U (U = 2.5 eV on Fe), in its magnetic order", "program": "dft", "known_error": "In our tests of HSE06 on 15 magnetic insulators, beside four in which it gave no value or didn't finish, the electronic permittivity was typically 6% from the measured one, and no crystal's mean error was much over 10%, except in two compounds of Eu, whose values were 20 and 51% too high."}, "notes": ["The indices and the reflectance, at normal incidence, hold well below the gap and above the vibrations, and the polarisability is by Clausius and Mossotti's relation. A single permittivity is a mean over directions, and the single index and the reflectance follow from the mean electronic permittivity. The principal indices are listed lowest first, and the birefringence is their spread.", "Tensors have x along a and y in the plane of a and b, and a Born tensor is that of the atom at its site's listed position, with a row for each direction of the field. An element's sites are numbered in the structure's order.", "The structure's stability wasn't tested in HSE06.", "The remaining notes are on the crystal's structure and ground state.", "r²SCAN binds monovalent Cu in oxides too weakly against divalent Cu and the metal, by about 0.1 eV for each Cu atom in our test against measurement. So it makes Cu₂O unstable against CuO and Cu, though the real one is stable.", "r²SCAN+U can choose the wrong magnetic order, or give one to a crystal that really has none."], "caution": "The crystal's structure or ground state is in some doubt; see the notes after the results.", "structure": {"cell": {"a": 4.882, "b": 8.542, "c": 12.124, "beta": 96.1}, "sites": [["Cu", "4f", 0.0434, 0.0032, 0.1259], ["Fe", "4f", 0.0474, 0.5617, 0.3759], ["Ge", "2e", 0.3939, 0.25, 0.4882], ["Ge", "2e", 0.5078, 0.25, 0.7608], ["Ge", "2e", 0.598, 0.25, 0.0053], ["Ge", "2e", 0.6655, 0.25, 0.2524], ["O", "2e", 0.2072, 0.25, 0.6684], ["O", "2e", 0.3569, 0.25, 0.8878], ["O", "2e", 0.4305, 0.25, 0.347], ["O", "2e", 0.4376, 0.25, 0.1278], ["O", "2e", 0.7193, 0.25, 0.5651], ["O", "4f", 0.1317, 0.5797, 0.743], ["O", "4f", 0.2005, 0.5815, 0.997], ["O", "4f", 0.2081, 0.0748, 0.4966], ["O", "4f", 0.2839, 0.5836, 0.2471]], "relaxed_in": "r²SCAN+U (U = 2.5 eV on Fe)", "starting_structure": "a measured one from the Crystallography Open Database"}, "values": {"electronic_permittivity": 3.72, "refractive_index": 1.93, "principal_refractive_indices": [1.873, 1.902, 2.009], "birefringence": 0.135, "reflectance_below_the_gap": 0.101, "electronic_polarisability_Å3_per_formula_unit": 28.5, "electronic_permittivity_tensor": [[3.51, 0, -0.02], [0, 3.62, 0], [-0.02, 0, 4.03]], "born_charges_e": [{"site": "Cu", "mean": 1.99, "tensor": [[1.74, -0.09, -0.01], [-0.5, 1.48, -0.09], [0.04, -0.02, 2.75]]}, {"site": "Fe", "mean": 3.61, "tensor": [[3.18, -0.06, 0.04], [0.12, 3.73, -0.15], [-0.15, -0.01, 3.91]]}, {"site": "Ge1", "mean": 3.79, "tensor": [[4.03, 0, -0.39], [0, 3.6, 0], [0.22, 0, 3.74]]}, {"site": "Ge2", "mean": 3.54, "tensor": [[3.8, 0, 0.45], [0, 3.13, 0], [-0.17, 0, 3.68]]}, {"site": "Ge3", "mean": 3.36, "tensor": [[2.84, 0, -0.04], [0, 3.56, 0], [0.03, 0, 3.69]]}, {"site": "Ge4", "mean": 3.62, "tensor": [[3.36, 0, -0.33], [0, 3.98, 0], [0.02, 0, 3.5]]}, {"site": "O1", "mean": -2.22, "tensor": [[-2.56, 0, -0.78], [0, -2.1, 0], [-0.62, 0, -2.01]]}, {"site": "O2", "mean": -1.88, "tensor": [[-1.63, 0, -0.23], [0, -1.29, 0], [-0.02, 0, -2.71]]}, {"site": "O3", "mean": -1.93, "tensor": [[-1.9, 0, 1.13], [0, -1.29, 0], [0.83, 0, -2.59]]}, {"site": "O4", "mean": -1.9, "tensor": [[-1.6, 0, 0.13], [0, -1.41, 0], [-0.04, 0, -2.69]]}, {"site": "O5", "mean": -2.17, "tensor": [[-2.51, 0, -0.71], [0, -2.18, 0], [-0.66, 0, -1.82]]}, {"site": "O6", "mean": -1.99, "tensor": [[-1.58, -0.64, -0.03], [-0.84, -2.39, -0.38], [-0.05, -0.32, -2.01]]}, {"site": "O7", "mean": -1.74, "tensor": [[-1.46, -0.44, 0.01], [-0.71, -1.84, -0.04], [-0.03, 0.01, -1.92]]}, {"site": "O8", "mean": -2.08, "tensor": [[-1.9, -0.72, 0.18], [-0.67, -2.27, -0.58], [0.17, -0.44, -2.08]]}, {"site": "O9", "mean": -1.88, "tensor": [[-1.89, -0.49, 0.18], [-0.72, -1.72, -0.09], [0.23, -0.11, -2.04]]}]}, "ground_state": {"method": "r²SCAN+U", "program": "dft", "energy_above_hull_meV_per_atom": 35, "magnetic_order": "antiferromagnetic"}, "notes_on_the_results": {"notes": ["The remaining notes are on the crystal's structure and ground state.", "The crystal has moments on Cu, which has no U, and in our tests on such compounds the gap in r²SCAN+U was typically a third of HSE06's."]}, "run_times": {"this_property": ["HSE06 single point (84 atoms, 4 k-points, spin-polarised): 2.3 min on 16 vCPUs (Intel Xeon).", "HSE06 DFPT permittivity and Born charges with their ground state (84 atoms, 4 k-points, further k-points of its own for the field's response, spin-polarised): 27 min on 32 vCPUs (Intel Xeon).", "Together these used 15 vCPU-hours."]}}